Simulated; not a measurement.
{"material": "amorphous Cr₅₀Al₂₅C₂₅", "nominal_atomic_percent": {"Al": 25.0, "C": 25.0, "Cr": 50.0}, "how_its_cells_were_made": "The learned potential PET-MAD-S 1.6 cooled 6 melts of about 96 atoms (starting temperature 2600 to 2800 K) at 70 to 78 K/ps, with its pressure corrected to DFT's, to 45% of their starting temperature, and then to 300 K in a few ps. VASP, in r²SCAN at one k-point, without spin, then relaxed each glass's atoms and volume at 0 K. So fast a quench leaves more disorder than a real glass has, and the composition may really crystallise or unmix.", "cell": "Number 1 of 6. One cell's values scatter about the glass's.", "atoms_in_the_cell": {"Al": 24, "C": 24, "Cr": 48}, "structure": {"method": "A learned potential's quench, relaxed in r²SCAN by VASP.", "cubic_cell_side_angstrom": 10.18, "positions_angstrom": {"Al": [[5.66, 2.54, 4.36], [7.36, 4.42, 1.13], [1.47, 9.63, 5.99], [9.35, 6.48, 2.26], [7.26, 4.73, 3.83], [1.69, 4.7, 6.41], [6.19, 2.0, 9.43], [3.31, 7.5, 0.43], [4.49, 7.02, 3.5], [4.87, 5.68, 1.22], [3.39, 0.98, 4.68], [8.17, 8.72, 5.68], [3.34, 4.84, 3.67], [2.32, 7.38, 4.9], [9.31, 3.05, 2.72], [3.7, 3.93, 8.56], [4.58, 0.37, 7.14], [1.47, 8.37, 9.09], [4.8, 3.2, 1.84], [7.01, 9.45, 8.42], [3.34, 1.93, 9.97], [3.82, 3.31, 5.95], [5.52, 9.17, 4.29], [9.34, 0.43, 2.02]], "C": [[9.44, 3.4, 8.95], [9.6, 7.35, 8.66], [1.52, 4.79, 9.44], [0.47, 0.99, 7.68], [9.15, 9.97, 4.09], [8.79, 0.31, 9.84], [4.55, 7.77, 5.46], [2.27, 6.58, 6.67], [3.87, 10.14, 2.39], [1.24, 0.33, 1.84], [0.52, 6.28, 3.87], [3.77, 2.87, 3.72], [9.37, 5.49, 6.48], [2.99, 2.21, 7.76], [0.0, 2.54, 5.04], [5.35, 0.71, 5.26], [8.2, 0.01, 7.06], [7.63, 7.87, 1.02], [6.52, 10.13, 2.49], [4.36, 7.41, 8.8], [7.0, 5.82, 9.35], [5.68, 3.62, 8.29], [6.14, 5.98, 6.71], [7.78, 2.93, 6.92]], "Cr": [[8.77, 1.59, 8.24], [9.5, 0.84, 5.81], [10.16, 5.33, 8.36], [6.83, 6.73, 2.45], [2.39, 9.33, 3.2], [7.38, 0.66, 4.18], [2.89, 1.67, 2.37], [4.62, 9.42, 9.4], [5.09, 8.78, 1.78], [8.87, 6.55, 4.86], [4.07, 5.94, 6.14], [1.08, 2.24, 1.32], [9.23, 8.59, 0.06], [10.0, 4.28, 0.47], [6.92, 1.24, 6.44], [8.65, 2.25, 0.38], [9.89, 4.54, 4.7], [0.58, 0.55, 9.85], [0.41, 7.25, 6.85], [1.55, 2.04, 6.35], [5.13, 0.83, 1.27], [0.88, 8.58, 1.41], [0.85, 0.83, 3.88], [5.52, 7.81, 7.21], [9.66, 3.48, 6.85], [7.64, 4.09, 8.65], [2.8, 9.95, 0.66], [7.24, 9.86, 0.69], [8.14, 2.76, 4.97], [3.31, 8.23, 7.22], [6.51, 6.87, 5.09], [2.58, 4.34, 0.76], [5.39, 5.66, 8.42], [1.08, 2.78, 8.82], [2.32, 0.38, 8.22], [1.71, 3.03, 4.06], [7.02, 1.98, 2.19], [2.69, 6.19, 8.52], [6.26, 4.09, 6.47], [9.71, 9.3, 7.88], [8.57, 6.34, 10.08], [0.98, 6.41, 0.39], [1.93, 6.76, 2.56], [7.92, 8.67, 2.87], [0.12, 8.33, 4.04], [8.02, 6.58, 7.55], [6.14, 7.48, 9.96], [1.04, 4.7, 2.58]]}}, "density": {"method": "The volume that VASP's r²SCAN gave after the learned potential's quench.", "known_error": "Against 31 measured amorphous metals it was 3% high on average, and its root-mean-square error in a change was 9%.", "g_per_cm3": 5.4}, "resistivity": {"method": "Calculated by the Kubo–Greenwood formula, in r²SCAN without spin, by our plane-wave PAW DFT code, at 500 eV on a shifted 3×3×3 mesh. The formula's delta function is broadened to a half-width of 0.1 eV at 1/e of its height. The conductivity is averaged over the axes. The structure is VASP's relaxed one, with no thermal motion, so the temperature enters only by the Fermi function. Spin–orbit coupling, localisation beyond the cell, and a real sample's impurities, voids and surfaces are left out.", "known_error": "It narrowly missed our bar on 93 measured amorphous metals with under 40% of Mn, Fe and Co. It was about 10% low on average, and the root-mean-square error of the logarithm was 26% (32% among films), against 53% for one constant. By a split made afterwards, the 71 that are based on transition metals give 21% against 28%, with 83% of clearly different pairs in the right order, where our bar is 85%. All ten that measure over 300 µΩ cm came out at 0.4 to 0.7 of that. Only one of the 93 held nitrogen, and none was a boride or phosphide of an early transition metal.", "cautions": ["Some of these results are doubtful; see the notes after them."], "at_300_k_microohm_cm": 220.0, "at_other_broadenings_microohm_cm": {"0.05 eV": 255.0, "0.2 eV": 196.0, "0.4 eV": 187.0}, "notes_on_the_results": {"cautions": ["In this cell, the program found no broadening at which the conductivity is level at 300 K.", "The ten checked alloys that were calculated at over 200 µΩ cm came out at 0.5 to 1.4 of their measured values, and mostly too low."]}}, "density_of_states": {"method": "Our sums over the same levels, in r²SCAN without spin, by our plane-wave PAW DFT code, each broadened by exp(−x²/s²) with s = 0.15 eV, and counting both spins.", "known_error": "It wasn't checked against measurements. A measured Sommerfeld coefficient is larger than the bare one, by the electrons' coupling to vibrations and spins.", "at_the_fermi_level_per_ev_and_atom": 0.65}, "run_times": ["r²SCAN ground state and Kubo–Greenwood sums in our DFT code (96 atoms): 117 s on 16 vCPUs (AMD EPYC)."]}